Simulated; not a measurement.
{"formula": "Ca3Ti2O7", "space_group": "Imm2", "property": "phonon spectrum", "method": {"name": "harmonic phonons by finite displacements in r²SCAN", "program": "Our DFT code for the forces and phonopy 4.13 for the interpolation, with our own scripts for the force constants and sums", "known_error": "In our tests of r²SCAN, 11 of 136 crystals with a measured structure had an imaginary mode, and in 7 crystals whose lowest mode was at 20i to 73i cm⁻¹, VASP's lay within 9 cm⁻¹ of it."}, "notes": ["The force constants are from frozen waves at 5 distinct wavevectors, on a superlattice that is at least 7 Å across.", "The LO–TO splitting is from Born charges and ε∞ found by perturbation theory in our DFT code with r²SCAN.", "The optical frequencies at Γ are without the shift of the longitudinal modes.", "The zone's boundary is listed only where a wave doubles the cell.", "The dispersion's lines are in the reciprocal axes of the conventional cell, and run from Γ up to the wave that doubles the primitive cell. A point with * is interpolated, which is least sure for the lowest branches, and can make a real mode imaginary. At ζ = 0 the longitudinal modes have their shift for that direction. On a superlattice under 10 Å across, a low mode with * can be off by half or more, as one was in our test of HfVGe.", "A negative frequency is an imaginary one.", "Wavevectors q are in the reciprocal axes of the conventional cell. After ≡ comes the shortest equivalent one.", "The remaining notes are on the crystal's structure and ground state.", "The gap in r²SCAN is typically 20 to 30% too narrow, by our tests."], "caution": "Some of these results are doubtful; see the notes after them.", "values": {"has_imaginary_modes": true, "most_imaginary_frequency_cm-1": -151, "most_imaginary_at": "q = (1/2, 0, 1/2)", "highest_frequency_cm-1": 879, "optical_frequencies_at_gamma_cm-1": [87, 93, 94, 101, 103, 123, 147, 147, 194, 204, 210, 221, 230, 232, 235, 259, 264, 265, 270, 272, 292, 293, 294, 305, 329, 501, 543, 588, 601, 611, 620, 680, 746], "highest_longitudinal_frequency_at_gamma_cm-1": 825, "frequencies_at_zone_boundary_cm-1": {"q = (1/2, 0, 1/2)": [-151, -149, -140, -94, -62, 84, 127, 135, 141, 148, 165, 165, 195, 230, 232, 234, 280, 287, 368, 368, 387, 428, 433, 445, 453, 457, 466, 486, 504, 513, 547, 549, 633, 641, 871, 879], "q = (0, 1/2, 1/2)": [-116, 78, 80, 120, 128, 131, 131, 136, 163, 171, 175, 188, 208, 223, 223, 238, 258, 272, 278, 294, 300, 310, 313, 364, 388, 440, 454, 480, 514, 543, 565, 579, 597, 611, 838, 839], "q = (1/2, 1/2, 0)": [-75, 96, 109, 115, 119, 131, 133, 143, 145, 172, 184, 198, 226, 227, 250, 260, 264, 268, 278, 281, 292, 319, 319, 367, 395, 451, 453, 518, 526, 548, 580, 581, 592, 599, 824, 833], "q = (0, 0, 1) ≡ (0, 1, 0)": [63, 66, 67, 69, 106, 112, 114, 128, 132, 133, 137, 157, 193, 208, 217, 225, 229, 232, 242, 265, 267, 270, 289, 297, 298, 306, 313, 474, 506, 588, 601, 610, 621, 670, 753, 774]}, "dispersion_cm-1": {"(ζ, 0, 0)": {"ζ = 0": [0, 0, 0, 87, 93, 101, 103, 123, 147, 147, 184, 194, 204, 210, 221, 230, 235, 259, 264, 265, 270, 272, 291, 292, 293, 305, 329, 461, 501, 543, 588, 611, 620, 680, 746, 819], "ζ = 1/2*": [-74, 97, 100, 114, 126, 130, 131, 144, 147, 181, 184, 192, 215, 235, 246, 258, 260, 269, 271, 291, 304, 319, 319, 352, 403, 451, 454, 510, 539, 541, 577, 583, 592, 599, 824, 833], "ζ = 1": [63, 66, 67, 69, 106, 112, 114, 128, 132, 133, 137, 157, 193, 208, 217, 225, 229, 232, 242, 265, 267, 270, 289, 297, 298, 306, 313, 474, 506, 588, 601, 610, 621, 670, 753, 774]}, "(0, ζ, 0)": {"ζ = 0": [0, 0, 0, 87, 93, 94, 101, 103, 123, 147, 148, 204, 206, 210, 221, 232, 235, 239, 259, 264, 265, 272, 281, 293, 293, 294, 305, 477, 501, 588, 601, 611, 620, 680, 739, 781], "ζ = 1/2*": [39, 39, 73, 80, 85, 101, 105, 110, 125, 142, 143, 195, 204, 206, 214, 221, 232, 238, 252, 263, 266, 272, 290, 291, 296, 301, 310, 475, 504, 588, 601, 611, 621, 675, 746, 778], "ζ = 1": [63, 66, 67, 69, 106, 112, 114, 128, 132, 133, 137, 157, 193, 208, 217, 225, 229, 232, 242, 265, 267, 270, 289, 297, 298, 306, 313, 474, 506, 588, 601, 610, 621, 670, 753, 774]}, "(0, 0, ζ)": {"ζ = 0": [0, 0, 0, 87, 93, 94, 101, 108, 147, 147, 191, 194, 204, 218, 221, 230, 232, 239, 260, 264, 265, 270, 281, 292, 294, 300, 329, 462, 504, 543, 588, 601, 611, 680, 746, 825], "ζ = 1/2*": [-116, 75, 80, 120, 128, 130, 131, 139, 163, 175, 180, 185, 208, 211, 223, 242, 253, 275, 275, 300, 308, 310, 313, 348, 398, 439, 454, 478, 515, 542, 565, 579, 598, 610, 837, 839], "ζ = 1": [63, 66, 67, 69, 106, 112, 114, 128, 132, 133, 137, 157, 193, 208, 217, 225, 229, 232, 242, 265, 267, 270, 289, 297, 298, 306, 313, 474, 506, 588, 601, 610, 621, 670, 753, 774]}}, "density_of_states": {"bin_width_cm-1": 50, "percent_of_modes": [1, 7, 13, 11, 10, 9, 7, 7, 5, 5, 5, 6, 5, 0, 0, 1, 4, 1], "percent_imaginary": 3.0}, "mean_frequency_cm-1": null, "zero_point_energy_meV_per_atom": null, "vibrational_entropy_J_per_K_mol_atoms": null, "isochoric_heat_capacity_J_per_K_mol_atoms": null}, "structure": {"cell": {"a": 3.84, "b": 19.425, "c": 3.882}, "sites": [["Ca", "2a", 0, 0, 0], ["Ca", "4d", 0, 0.1851, 0.0416], ["Ti", "4d", 0, 0.3991, 0.0499], ["O", "2b", 0, 0.5, 0.0966], ["O", "4d", 0, 0.0986, 0.5791], ["O", "4d", 0, 0.3004, 0.0902], ["O", "4d", 0, 0.4007, 0.5739]], "relaxed_in": "r²SCAN", "starting_structure": "a calculated one from the Alexandria database"}, "ground_state": {"method": "r²SCAN", "program": "our DFT code", "energy_above_hull_meV_per_atom": 45, "magnetic_order": "none"}, "notes_on_the_results": {"notes": ["There are imaginary modes at 3 of the 5 wavevectors that were calculated. The lowest calculated mode is 151i cm⁻¹ at q = (1/2, 0, 1/2). It has 97% of its kinetic energy on O. O moves furthest. So the crystal would distort at 0 K, unless zero-point motion prevents it. Heat can make such a structure stable, which harmonic phonons can't show.", "The sums over the modes don't count as values, since they need every mode to be real. With every imaginary mode, which is 3.0% of all, taken as a real one of the same size, the sums over the zone give a mean frequency of 323 cm⁻¹, a zero-point energy of 60.1 meV per atom, and at 298 K an entropy of 22.4 and a heat capacity of 19.8 J/(K·mol of atoms). The lowest gap in the spectrum runs from 680 to 739 cm⁻¹.", "The remaining notes are on the crystal's structure and ground state.", "Another structure of this formula, one from the Materials Project in space group Cmc2_1, lies 35 meV per atom below the crystal."]}, "run_times": {"this_property": ["Our DFT code, r²SCAN single point (12 atoms, 192 k-points): 16 s on 4 vCPUs (AMD EPYC).", "Our DFT code, r²SCAN single point, 97 runs: from 6 s (12 atoms, 192 k-points) to 24 s (24 atoms, 96 k-points) on 16 vCPUs, summing to 23 min.", "Our DFT code, r²SCAN DFPT permittivity and Born charges with their ground state (12 atoms, 60 k-points, further k-points of its own for the field's response): 13 s on 16 vCPUs (AMD EPYC).", "phonopy, phonon spectrum and thermal properties from given force constants (12 atoms): 6 s on 4 vCPUs (AMD EPYC).", "phonopy, phonon density of states from given force constants (12 atoms): 4 s on 4 vCPUs (AMD EPYC).", "phonopy, phonon dispersion from given force constants (12 atoms): 2 s on 4 vCPUs (AMD EPYC).", "Together these used 6.3 vCPU-hours."]}}